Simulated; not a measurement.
{"formula": "HfTi5Pd6", "space_group": "Cmmm", "property": "relaxed structure and formation energy", "method": {"name": "r²SCAN", "program": "dft", "known_error": "On alloys and other crystals with few anions or none in our tests, it missed measured formation enthalpies by 0.05 eV per atom and volumes by 1.5% on average. Its competing phases and elements may have used any of our builds. Put on one zero, their energies agreed within 0.13 meV per atom in nine of ten, but about one magnetic run in fifty ended in another state."}, "notes": ["A learned potential took the relaxation's first steps, and DFT finished it. No distortion of lower symmetry was looked for, except any that an order of spins or orbitals brings, so the crystal may be unstable against one.", "The values with spin–orbit coupling rest on a further run, with no atom moved and the spins started along c. All the others leave it out.", "The hull is built from a list of measured and predicted phases of these elements, in the same method. Most of those were relaxed by a learned potential and then loosely by DFT, which in a few left the potential's cell as it was.", "In our tests the cohesive energies of 22 transition metals missed by 0.4 eV per atom on average, and a compound carries its elements' errors in proportion.", "The states at the Fermi level are averaged over about 0.1 eV.", "A label such as Ti1 counts that element's sites, in the structure's order.", "The formation energy is relative to hcp Hf, ω-Ti (lower in r²SCAN than its usual form) and fcc Pd (ferromagnetic in r²SCAN, unlike the real metal; the moments lower that metal by about 10 meV per Pd atom).", "Our list of phases has no other structure of this formula, so none was compared.", "r²SCAN can give a metal moments that are too large, or that the real one lacks, and can choose the wrong order."], "caution": "Some of these results are doubtful; see the notes after them.", "structure": {"cell": {"a": 4.055, "b": 12.133, "c": 7.734}, "sites": [["Hf", "2a", 0, 0, 0], ["Ti", "2d", 0, 0, 0.5], ["Ti", "4i", 0, 0.3239, 0], ["Ti", "4j", 0, 0.3344, 0.5], ["Pd", "4l", 0, 0.5, 0.2509], ["Pd", "8n", 0, 0.1671, 0.2554]], "relaxed_in": "r²SCAN", "before_relaxation": {"source": "a calculated one from the Alexandria database", "space_group": "Cmmm", "cell": {"a": 4.072, "b": 12.26, "c": 7.719}, "sites": [["Hf", "2a", 0, 0, 0], ["Ti", "2d", 0, 0, 0.5], ["Ti", "4i", 0, 0.3249, 0], ["Ti", "4j", 0, 0.3338, 0.5], ["Pd", "4l", 0, 0.5, 0.2532], ["Pd", "8n", 0, 0.1673, 0.2553]]}}, "values": {"formation_energy_eV_per_atom": -0.551, "energy_above_hull_meV_per_atom": 62, "cohesive_energy_eV_per_atom": 5.08, "band_gap_eV": 0.0, "states_at_fermi_level_per_eV_per_atom": 0.81, "unenhanced_sommerfeld_coefficient_mJ_per_K2_per_mol_of_atoms": 1.92, "density_g_per_cm3": 9.22, "volume_Å3_per_atom": 15.85, "magnetic_order": "ferrimagnetic", "kind_of_order_is_decided_in_this_method": false, "net_moment_μB_per_formula_unit": 0.32, "formation_energy_with_spin_orbit_eV_per_atom": -0.551, "band_gap_with_spin_orbit_eV": 0.0, "states_at_fermi_level_with_spin_orbit_per_eV_per_atom": 0.81, "dimensions_of_bonding": 3, "is_polar": false, "nearest_neighbours_Å": {"Ti–Ti": 2.71, "Ti–Pd": 2.74, "Hf–Pd": 2.81}, "neighbours": {"Hf": "8 Pd (4 at 2.81 and 4 at 2.83 Å) and 4 Ti at 2.95 Å [cuboctahedron]", "Ti1": "8 Pd (4 at 2.77 and 4 at 2.80 Å) and 4 Ti at 2.85 Å [cuboctahedron]", "Ti2": "2 Ti at 2.71 Å, 8 Pd (2 at 2.74, 4 at 2.83 and 2 at 2.89 Å) and 2 Hf at 2.95 Å [cuboctahedron]", "Ti3": "8 Pd (6 at 2.77 and 2 at 2.78 Å) and 4 Ti (2 at 2.85 and 2 at 2.88 Å) [cuboctahedron]", "Pd1": "6 Ti (2 at 2.78, 2 at 2.80 and 2 at 2.89 Å), 2 Hf at 2.81 Å and 4 Pd at 2.87 Å [cuboctahedron]", "Pd2": "7 Ti (1 at 2.74, 4 at 2.77 and 2 at 2.83 Å), 1 Hf at 2.83 Å and 4 Pd (2 at 2.86 and 2 at 2.87 Å) [cuboctahedron]"}, "lowest_mixture_of_other_formulas": [{"formula": "Ti2Pd", "space_group": "I4/mmm", "share_of_atoms": 0.562, "formation_energy_eV_per_atom": -0.453, "structure_is_from": "the Materials Project"}, {"formula": "HfPd3", "space_group": "P6_3/mmc", "share_of_atoms": 0.333, "formation_energy_eV_per_atom": -0.881, "structure_is_from": "the Materials Project"}, {"formula": "Ti2Pd3", "space_group": "Cmcm", "share_of_atoms": 0.104, "formation_energy_eV_per_atom": -0.616, "structure_is_from": "the Materials Project"}], "energy_above_that_mixture_meV_per_atom": 62}, "notes_on_the_results": {"notes": ["The magnetic order is undecided, since the lowest states are too close to rank with confidence."]}, "run_times": {"relaxation_and_ground_state": ["The learned potential PET-MAD, first guess at the structure, which DFT may not use (12 atoms): 11 s on 4 vCPUs (AMD EPYC).", "r²SCAN single point, 2 runs (12 atoms): 27 s (48 k-points, spin-polarised) and 33 s (240 k-points, light settings) on 4 vCPUs (Intel Xeon).", "r²SCAN single point, 34 runs (spin-polarised): from 15 s (12 atoms, 240 k-points, light settings) to 3.2 min (24 atoms, 120 k-points, light settings) on 16 vCPUs, summing to 37 min.", "r²SCAN relaxation (12 atoms, 216 k-points, spin-polarised, 5 steps): 25 s on 16 vCPUs (Intel Xeon).", "r²SCAN single point with band energies (12 atoms, 576 k-points, bands at 217 k-points, spin-polarised): 38 s on 16 vCPUs (AMD EPYC).", "r²SCAN single point with density of states (12 atoms, 96 k-points, 768-point k-mesh for the density of states, spin-polarised): 12 s on 16 vCPUs (AMD EPYC).", "r²SCAN+SOC single point with density of states (12 atoms, 96 k-points, 768-point k-mesh for the density of states): 36 s on 16 vCPUs (AMD EPYC).", "Together these used 10 vCPU-hours."]}}